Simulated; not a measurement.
{"formula": "Ba3Ir4Sn16", "space_group": "I4/mmm", "property": "Mössbauer parameters", "of": {"nucleus": "193Ir"}, "method": {"name": "r²SCAN", "program": "dft", "known_error": "These runs use's own PAW data, which differ from the ground state's."}, "notes": ["Spin–orbit coupling is left out, which can move the gradients at and beside Ir and Sn. In our tests it moved some heavy elements' by next to nothing, and Bi's in Bi₂Se₃ by over half.", "The remaining notes are on the crystal's structure and ground state.", "r²SCAN puts grey tin, the reference for Sn, about 0.1 eV per atom too far below white tin, the metal (against the real difference in Mehl et al., arXiv:2010.07168). So a metal's formation energy can be about 0.1 eV too high for each Sn atom, as our fit to measured intermetallics also finds, with a wide scatter. That changes its energy above the hull only where elemental Sn is a competing phase."], "values": {"sites": {"Ir": {"isomer_shift_mm_per_s": -0.43, "quadrupole_splitting_mm_per_s": 0.85, "Vzz_1e21_V_per_m2": 5.04, "asymmetry": 0.78, "Vzz_axis": "along c"}}}, "structure": {"cell": {"a": 7.13, "c": 24.77}, "sites": [["Ba", "2a", 0, 0, 0], ["Ba", "4d", 0, 0.5, 0.25], ["Ir", "8g", 0, 0.5, 0.0891], ["Sn", "4e", 0, 0, 0.1971], ["Sn", "4e", 0, 0, 0.3084], ["Sn", "8j", 0.2131, 0.5, 0], ["Sn", "16m", 0.2443, 0.2443, 0.1249]], "relaxed_in": "r²SCAN", "starting_structure": "a guess, made by putting other elements into another crystal's structure, and relaxing or resizing it with learned potentials"}, "ground_state": {"method": "r²SCAN", "program": "dft", "energy_above_hull_meV_per_atom": 45, "magnetic_order": "none"}, "notes_on_the_results": {"notes": ["The parameters are for atoms at rest. Velocities are for the γ ray of 73 keV. The splitting has the sign of eQVzz, for the ground level's tabulated quadrupole moment Q of +751 mb (Stone, IAEA, INDC(NDS)-0833, 2021).", "At Ir, a coarser mesh of k-points changes the quadrupole splitting by 0.09 mm/s.", "By Löwdin's projections in the DFT code, Ir's d orbitals hold 8.24 electrons, and dxy + dx²−y² − (dxz + dyz)/2 − dz² is −0.12, with z along the axis of Vzz. These counts move charge from anions to cations, so they compare only between sites with like neighbours, and to about 0.03 electron. A positive imbalance makes Vzz more positive, but uneven p orbitals, which aren't counted, often outweigh it.", "The isomer shift is against Ir metal, from the density at the nucleus by a straight line that is fitted to the measured shifts of 7 sites. So few sites make the known error itself unsure, and five of them are complex ions, which we calculated in salts of our own choice."]}, "run_times": {"this_property": ["r²SCAN single point with electric field gradients (23 atoms, 392 k-points): 2.4 min on 4 vCPUs (Intel Xeon).", "r²SCAN single point with electric field gradients on a coarser k-mesh as a check (23 atoms, 147 k-points): 30 s on 4 vCPUs (Intel Xeon).", "r²SCAN single point (23 atoms, 147 k-points): 50 s on 16 vCPUs (Intel Xeon).", "Together these used 25 vCPU-minutes."]}}